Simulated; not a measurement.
{"formula": "Cs3Nb2AsSe11", "space_group": "Cc", "property": "the gap in a hybrid whose exact exchange follows the crystal's screening at every distance", "method": {"name": "a range-separated dielectric-dependent hybrid, starting from the crystal as relaxed in r²SCAN+rVV10", "program": "dft", "run_in": "DD-RSH-CAM with spin–orbit coupling", "in_general": "DD-RSH-CAM (Chen et al., 2018, Phys. Rev. Materials 2, 073803) has full exact exchange at short range, and at long range a share 1/ε∞, by r²SCAN. Elements beyond Ni bring spin–orbit coupling, except beside some lanthanides. Zero-point motion is omitted. On 37 semiconductors without O or Cu, at measured cells, its mean error was 0.16 eV, and plain HSE06's 0.22. Many oxides' gaps are 0.5 to 1 eV too wide. The DFT code gives the permittivity, the screening and the levels. Our own scripts fit the range, and find the band edges, taking levels between the k-mesh's points from a like hybrid of shorter range.", "caveats": ["Where a band edge is made of d levels whose shell isn't full, DD-RSH-CAM's gap can be far too wide: by 1 to 3 eV in the monoxides from MnO to NiO (Liu et al., 2020, J. Phys.: Condens. Matter 32, 015502). In our tests it is 0.7 eV too wide in TiO₂, whose shell is empty, and in LiCoO₂, whose cobalt has no moment, it is 6.5 eV where HSE06 gives 4.2."]}, "notes": ["Where a band edge is made of d levels whose shell isn't full, DD-RSH-CAM's gap can be far too wide: by 1 to 3 eV in the monoxides from MnO to NiO (Liu et al., 2020, J. Phys.: Condens. Matter 32, 015502). In our tests it is 0.7 eV too wide in TiO₂, whose shell is empty, and in LiCoO₂, whose cobalt has no moment, it is 6.5 eV where HSE06 gives 4.2."], "caution": "Some of these results are doubtful; see the notes after them.", "structure": {"cell": {"a": 15.275, "b": 13.748, "c": 10.223, "beta": 98.51}, "sites": [["Cs", "4a", 0, 0.0682, 0], ["Cs", "4a", 0.1064, 0.4217, 0.7595], ["Cs", "4a", 0.2501, 0.0761, 0.6695], ["Nb", "4a", 0.1967, 0.2325, 0.2742], ["Nb", "4a", 0.3784, 0.2998, 0.0877], ["As", "4a", 0.4628, 0.1658, 0.8279], ["Se", "4a", 0.0268, 0.1659, 0.6712], ["Se", "4a", 0.0874, 0.31, 0.0856], ["Se", "4a", 0.1132, 0.3379, 0.4324], ["Se", "4a", 0.1305, 0.0868, 0.3299], ["Se", "4a", 0.2024, 0.2122, 0.0195], ["Se", "4a", 0.2929, 0.4608, 0.029], ["Se", "4a", 0.3005, 0.4055, 0.2478], ["Se", "4a", 0.3229, 0.2586, 0.4736], ["Se", "4a", 0.3638, 0.1716, 0.2918], ["Se", "4a", 0.3907, 0.1115, 0.013], ["Se", "4a", 0.3954, 0.3221, 0.8352]], "relaxed_in": "r²SCAN+rVV10", "starting_structure": "a measured one from the Crystallography Open Database"}, "values": {"band_gap_by_DD-RSH-CAM_in_eV": 2.35, "excess_of_the_least_direct_gap_over_the_band_gap_by_DD-RSH-CAM_in_eV": 0.11, "electronic_permittivity_by_r²SCAN": 6.11, "inverse_range_of_the_screening_in_Å⁻¹": 1.17}, "notes_on_the_results": {"notes": ["The DFT code calculated the crystal as relaxed in r²SCAN+rVV10, with no atom moved, and made its orbitals self-consistent in the dielectric-dependent hybrid DD-RSH-CAM. Here its share of exact exchange falls from 100% at short range to 16.4% at long range, and the rest is PBE's. The share is half way down when two electrons are 0.41 Å apart.", "The share at long range is the inverse of the electronic permittivity, which by perturbation theory in r²SCAN is 6.11, the mean of the principal values 4.96, 5.11 and 8.26. One share is a rough description of screening that differs so much by direction.", "The inverse range, μ = 1.17 Å⁻¹, is fitted to the screening, as calculated at 2440 wavevectors in the random-phase approximation on r²SCAN's bands.", "Band gap in DD-RSH-CAM, with spin–orbit coupling: 2.35 eV, indirect, from Γ to a point near k = (0.87, 0.04, −0.54). The least direct gap is 2.46 eV, at a point near k = (0.74, 0.11, −0.54). Without the coupling the band gap is 2.37 eV. The change that the coupling makes was found on a coarser k-mesh. Here k is in the reciprocal axes of the conventional cell."]}, "run_times": {"this_calculation": ["r²SCAN DFPT permittivity and Born charges with their ground state (34 atoms, 18 k-points, further k-points of its own for the field's response): 3.0 min on 16 vCPUs (AMD EPYC).", "RPA@r²SCAN dielectric matrix at one q-point with its ground state (34 atoms, 1 k-point, 4,429 empty bands, 100 eV screening cutoff): 4.0 min on 16 vCPUs (AMD EPYC).", "DD-RSH-CAM single point, 2 runs (34 atoms): 3.7 min (4 k-points) and 6.7 min (9 k-points) on 32 vCPUs (AMD EPYC).", "DD-RSH-CAM's screened stand-in single point with band energies, 2 runs (34 atoms): 8.1 min (9 k-points, bands at 7 k-points) and 16 min (4 k-points, bands at 5 k-points) on 32 vCPUs (AMD EPYC).", "r²SCAN+SOC single point with band energies (34 atoms, 9 k-points, with a search for the band edges over many further k-points): 70 s on 16 vCPUs (AMD EPYC).", "DD-RSH-CAM+SOC single point (34 atoms, 4 k-points): 37 min on 32 vCPUs (AMD EPYC).", "DD-RSH-CAM's screened stand-in+SOC single point with band energies (34 atoms, 4 k-points, bands at 3 k-points): 54 min on 32 vCPUs (AMD EPYC).", "Together these used 69 vCPU-hours."]}}